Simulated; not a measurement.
{"formula": "Ti6NiZn5", "space_group": "Immm", "property": "Bader charges", "method": {"name": "r²SCAN, with Bader's analysis of the density", "program": "our DFT code", "known_error": "In our tests on over 100 crystals, our DFT code's and VASP's mean charges of an element differed by 0.01 e in the median, and by about 0.3 e at most, in perchlorates, where our DFT code's match a calculation with all the electrons."}, "notes": ["A Bader charge is not an oxidation state: in a salt it's usually smaller, and in an alloy it also counts how the atoms share the space.", "Our own script averages the atoms' charges, and gives any maximum of the density on a bond between two like atoms of a non-metal or metalloid to those atoms.", "Electrons between the atoms, as in an electride, count as an atom's unless the density has a maximum there.", "The remaining notes are on the crystal's structure and ground state.", "r²SCAN can give a metal moments that are too large, or that the real one lacks, and can choose the wrong order."], "caution": "The crystal's structure or ground state is in some doubt; see the notes after the results.", "values": {"mean_charges_e": {"Ti": 1.13, "Ni": -1.51, "Zn": -1.05}, "mean_basin_volumes_Å3": {"Ti": 11.8, "Ni": 18.6, "Zn": 18.3}}, "structure": {"cell": {"a": 4.449, "b": 6.124, "c": 13.279}, "sites": [["Ti", "4g", 0, 0.2363, 0], ["Ti", "8l", 0, 0.2578, 0.3389], ["Ni", "2b", 0, 0.5, 0.5], ["Zn", "2c", 0.5, 0.5, 0], ["Zn", "4i", 0, 0, 0.1743], ["Zn", "4j", 0.5, 0, 0.3324]], "relaxed_in": "r²SCAN", "starting_structure": "a calculated one from the Alexandria database"}, "ground_state": {"method": "r²SCAN", "program": "our DFT code", "energy_above_hull_meV_per_atom": 45, "magnetic_order": "antiferromagnetic"}, "notes_on_the_results": {"notes": ["The remaining notes are on the crystal's structure and ground state.", "In its magnetic order, a distortion strains the crystal by up to 0.3% and shifts atoms by up to 0.03 Å, which is averaged out in the structure that is given."]}, "run_times": {"this_property": ["Our DFT code, r²SCAN single point with Bader charges (24 atoms, 288 k-points, spin-polarised): 1.9 min on 16 vCPUs (AMD EPYC)."]}}